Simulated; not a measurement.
{"property": "formation energy and charge levels of a defect in a 2D semiconductor or insulator", "host": "monolayer InSe (GaSe type)", "formula": "InSe", "defect": "Cl on a site of Se beside Cl on a site of Se in the same plane of atoms", "symbol": "Cl_Se–Cl_Se", "series": ["Atoms on a site of Se, beside another of the same in the same plane of atoms, in monolayer InSe, with what is put in changing", "Monolayers with Cl on the site of an anion beside Cl on the site of an anion in the same plane of atoms, with the host changing"], "method": "Plane-wave PAW DFT in our DFT code, on a free-standing monolayer that repeats only in its plane, with no symmetry and no vibrations. r²SCAN+rVV10 made 77 rough relaxations in a cell of 36 sites at one k-point, from different sites, remade bonds, random moves and net spins, and from the lowest neutral shapes among 120 relaxations in a learned potential. The search had no starts from the learned potential PET-MAD. In 3,051 other cases its starts gave a neutral form over 0.1 eV (4% of a typical gap) below the other first starts' in 1.0%, and such a form of another defect in 2.4%. That test covered only neutral states. r²SCAN+rVV10 relaxed the lowest few at each charge in the main cell of 144 sites at Γ, and HSE06, which has no dispersion here, relaxed the lowest few of those, and each charge's shape at the next. r²SCAN+rVV10 also tried HSE06's lowest. rev-vdW-DF2 relaxed only r²SCAN+rVV10's lowest, or failing that HSE06's. Each of these three functionals has its own lattice, which is held. Forces were brought under 0.025 eV/Å. The charges from −2 to +2 were tried. The screened hybrid is a single point on HSE06's structure. It is r²SCAN with a share of exact exchange that follows the sheet's calculated screening, from 14% at short range to 100% at long range. Spin–orbit coupling is only in the values that name it, which are single points with any moment along the normal. Each listed charge's lowest state in the main cell was tested by our DFT code's search for lower electronic states. A charged cell is corrected to a lone defect by our own form of the dielectric-slab correction (after Komsa and others, Phys. Rev. X 4, 031044), with r²SCAN+rVV10's static polarisabilities and the far atoms' potentials. The large cell has 256 sites.", "lab_check_and_known_error": "This kind missed its lab check for levels, sites and ionisation energies, and passed it for the type of doping. The levels were measured by tunnelling in Mo and W dichalcogenides on substrates, while these sheets are free, and are themselves uncertain by 0.1 to 0.35 eV. With spin–orbit shifts added, HSE06's one-electron levels missed 21 measured depths by 0.30 eV on average (14% of the gap, against a mark of 10%), mostly by being shallower, and ordered 87% of clearly different pairs rightly. Its charge transition levels missed 12 by 0.29 eV (15%), the screened hybrid's by 0.27 (14%), and both ordered only 55% rightly. HSE06 had the measured type of doping in 24 of 26 cases, and the site, shape or spin in 10 of 14, some of them measured on thicker crystals, and two hosts' ionisation energies missed by 3% on average. Before doubtful measurements were set aside those were 25 of 29, 10 of 15 and, for three hosts, 6%. No formation energy was checked against a measurement. In r²SCAN+rVV10, and mostly in Mo and W dichalcogenides, a cell about twice as large moved formation energies and levels by 0.02 eV on average (under 1% of the mean energy or gap), though a shallow carrier's can move by 0.2. In that functional VASP repeated 49 formation energies to 0.02 eV on average (0.7% of their mean size), and 99 levels to under 0.01 eV (0.3% of the gap). In 59 cases from across this kind, a search with three times the starts found an HSE06 state that was over 0.1 eV lower (4% of a typical gap) at 10 of 195 charges, by up to 0.85 eV, though at none in a Mo or W dichalcogenide.", "definitions": "A defect counts as named while its guests stay near their sites and no other atom leaves its own by most of a bond. Other defects of the same atoms, such as swaps, weren't searched in full. Charge transition levels are thermodynamic, between the lowest shapes and spins found at each charge, and include the weakly screened energy of charging a sheet in vacuum. Of the band gaps, only the screened hybrid's and G₀W₀'s have that energy too, so a level just beyond another method's edge (a negative depth) can be inside a free sheet's gap. The screened hybrid's depths can be a few tenths of an eV too large, as its gap is mostly wider than G₀W₀'s and lacks spin–orbit coupling. A substrate or a dielectric would narrow the gap, and make donors and acceptors shallower. A carrier spreads over the cell if its mean weight on the outer half of the atoms is over 60% of that on all. A charge that is only such a carrier isn't counted, and a method that doesn't hold a charge has no value for its levels. A defect that is positive at mid-gap acts as a donor, and one that is negative as an acceptor, while a neutral one may still be a deep trap. There two charges are given where a level lies within 0.1 eV, and a neutral defect's spread carrier counts as given up. The screening length is 2π times the in-plane polarisability. One-electron levels are Kohn–Sham eigenvalues above that method's valence band, aligned by the far atoms with no charge correction. They're among the ten bands on either side of the last filled one, less those that spread over the cell. Without spin or spin–orbit coupling each holds two electrons. HSE06's solid reservoirs have r²SCAN+rVV10's cells, which are scaled to its own minimum unless they hold layers, chains or molecules. In a limit that is rich in one of the host's elements, the monolayer sets the other's, and no further compound is considered. A method in which the monolayer is unstable against its elements has no such limits. Heights count from the bent sheet, and nearest atoms are in Å from the defect's middle, with z along the normal. Moments are Hirshfeld's. A small v is a vacancy.", "notes": ["In the screened hybrid the charge -1 is stable over less than 0.15 eV, which is within the method's error."], "host_values": {"lattice_constants_Å": {"HSE06": [4.039], "r²SCAN+rVV10": [4.007], "rev-vdW-DF2": [4.049]}, "bonds_in_HSE06_Å": {"In–Se": [2.65], "In–In": [2.8]}, "band_gap_eV": {"HSE06": 2.27, "screened hybrid": 3.18, "r²SCAN+rVV10": 2.07, "rev-vdW-DF2": 1.46, "r²SCAN+rVV10 with spin–orbit coupling": 2.05, "G₀W₀ from r²SCAN, on HSE06's structure": 3.02}, "valence_band_from_the_vacuum_eV": {"HSE06": -6.43, "screened hybrid": -6.95, "r²SCAN+rVV10": -6.27, "rev-vdW-DF2": -6.16, "r²SCAN+rVV10 with spin–orbit coupling": -6.24}, "static_screening_length_in_r²SCAN+rVV10_Å": 40.1, "carriers_trapped_by_the_perfect_sheet": {"about": "In the same cells and methods, the sheet with no defect was searched for a pair of holes or of electrons that traps itself, from joined atoms and broken bonds, and in HSE06 for a single carrier, from a few distortions. A positive depth means that they are lower trapped than in the band, and a negative one that the state is metastable. No barrier to trapping was calculated, and none of this was checked against a measurement.", "states": [{"carriers": "a hole", "structure_in_HSE06": "No bond is made or broken. The largest moment is 0.09 μB, on Se.", "transition": "(+1/0)", "above_the_valence_band_eV": {"HSE06": -0.24, "screened hybrid": 0.2}}, {"carriers": "two holes", "structure_in_HSE06": "One In lies 1.09 Å outwards from a site of In, with 3 Se at 2.52 Å. One In lies 1.09 Å outwards from a site of In, with 3 Se at 2.52 Å. Those two sites are 2.80 Å apart, one above the other.", "transition": "(+2/0)", "above_the_valence_band_eV": {"HSE06": -0.41, "screened hybrid": -0.05, "r²SCAN+rVV10": -0.74}}]}, "formation_energy_eV_per_formula_unit": {"HSE06": -1.29, "r²SCAN+rVV10": -1.2, "rev-vdW-DF2": -0.89}}, "formation_energy_when_neutral_eV": {"from Cl₂ gas and solid Se (P3_121)": {"HSE06": 0.39, "r²SCAN+rVV10": -0.16, "rev-vdW-DF2": -0.42, "r²SCAN+rVV10 in the large cell": -0.14}, "on the two limits": "They are lower bounds, since a guest's own compounds with the host's elements may form first, which can raise them by several eV.", "In-rich, with Cl from Cl₂ gas": {"HSE06": -2.19, "r²SCAN+rVV10": -2.56, "rev-vdW-DF2": -2.2}, "Se-rich, with Cl from Cl₂ gas": {"HSE06": 0.39, "r²SCAN+rVV10": -0.16, "rev-vdW-DF2": -0.42}}, "energy_to_part_it_into_its_two_neutral_defects_eV": {"HSE06": 1.24, "r²SCAN+rVV10": 1.23, "rev-vdW-DF2": 0.47}, "charge_with_the_Fermi_level_at_mid_gap": {"HSE06": "0", "screened hybrid": "0", "r²SCAN+rVV10": "0", "rev-vdW-DF2": "0"}, "charges_stable_within_the_gap": {"HSE06": [2, 0], "screened hybrid": [2, 0, -1]}, "charge_transition_levels": [{"transition": "(+2/+1)", "from_the_vacuum_eV": {"HSE06": -5.6, "screened hybrid": -5.68, "r²SCAN+rVV10": -5.65, "rev-vdW-DF2": -5.72, "r²SCAN+rVV10 with spin–orbit coupling": -5.65, "r²SCAN+rVV10 in the large cell": -5.66}, "above_the_valence_band_eV": {"HSE06": 0.84, "screened hybrid": 1.27, "r²SCAN+rVV10": 0.62, "rev-vdW-DF2": 0.44, "r²SCAN+rVV10 with spin–orbit coupling": 0.59, "r²SCAN+rVV10 in the large cell": 0.61}, "below_the_conduction_band_eV": {"HSE06": 1.43, "screened hybrid": 1.91, "r²SCAN+rVV10": 1.45, "rev-vdW-DF2": 1.02, "r²SCAN+rVV10 with spin–orbit coupling": 1.46, "r²SCAN+rVV10 in the large cell": 1.46}, "notes_on_the_results": {"caution": ["In HSE06 the charge +1 is never the lowest (negative U)."]}}, {"transition": "(+1/0)", "from_the_vacuum_eV": {"HSE06": -5.63, "screened hybrid": -5.69, "r²SCAN+rVV10": -5.62, "rev-vdW-DF2": -5.71, "r²SCAN+rVV10 with spin–orbit coupling": -5.62, "r²SCAN+rVV10 in the large cell": -5.62}, "above_the_valence_band_eV": {"HSE06": 0.8, "screened hybrid": 1.25, "r²SCAN+rVV10": 0.65, "rev-vdW-DF2": 0.45, "r²SCAN+rVV10 with spin–orbit coupling": 0.62, "r²SCAN+rVV10 in the large cell": 0.65}, "below_the_conduction_band_eV": {"HSE06": 1.47, "screened hybrid": 1.93, "r²SCAN+rVV10": 1.42, "rev-vdW-DF2": 1.01, "r²SCAN+rVV10 with spin–orbit coupling": 1.43, "r²SCAN+rVV10 in the large cell": 1.42}, "notes_on_the_results": {"caution": ["In HSE06 the charge +1 is never the lowest (negative U)."]}}, {"transition": "(0/-1)", "caution": "Some of these results are doubtful; see the notes after them.", "from_the_vacuum_eV": {"HSE06": -3.82, "screened hybrid": -3.87, "r²SCAN+rVV10": -3.9, "r²SCAN+rVV10 with spin–orbit coupling": -3.89, "r²SCAN+rVV10 in the large cell": -3.89}, "above_the_valence_band_eV": {"HSE06": 2.61, "screened hybrid": 3.08, "r²SCAN+rVV10": 2.37, "r²SCAN+rVV10 with spin–orbit coupling": 2.35, "r²SCAN+rVV10 in the large cell": 2.38}, "below_the_conduction_band_eV": {"HSE06": -0.35, "screened hybrid": 0.1, "r²SCAN+rVV10": -0.3, "r²SCAN+rVV10 with spin–orbit coupling": -0.3, "r²SCAN+rVV10 in the large cell": -0.3}, "notes_on_the_results": {"caution": ["At the charge -1 the carrier is lower when spread over the cell in HSE06, where a higher state that holds it is counted."]}}, {"transition": "(-1/-2)", "caution": "Some of these results are doubtful; see the notes after them.", "from_the_vacuum_eV": {"HSE06": -3.61, "screened hybrid": -3.66, "r²SCAN+rVV10": -3.69, "r²SCAN+rVV10 with spin–orbit coupling": -3.68, "r²SCAN+rVV10 in the large cell": -3.66}, "above_the_valence_band_eV": {"HSE06": 2.82, "screened hybrid": 3.29, "r²SCAN+rVV10": 2.58, "r²SCAN+rVV10 with spin–orbit coupling": 2.56, "r²SCAN+rVV10 in the large cell": 2.61}, "below_the_conduction_band_eV": {"HSE06": -0.55, "screened hybrid": -0.11, "r²SCAN+rVV10": -0.51, "r²SCAN+rVV10 with spin–orbit coupling": -0.51, "r²SCAN+rVV10 in the large cell": -0.54}, "notes_on_the_results": {"caution": ["At the charge -1 the carrier is lower when spread over the cell in HSE06, where a higher state that holds it is counted."]}}, {"transition": "(+2/0)", "from_the_vacuum_eV": {"HSE06": -5.62, "screened hybrid": -5.69, "r²SCAN+rVV10": -5.64, "rev-vdW-DF2": -5.71, "r²SCAN+rVV10 with spin–orbit coupling": -5.63, "r²SCAN+rVV10 in the large cell": -5.64}, "above_the_valence_band_eV": {"HSE06": 0.82, "screened hybrid": 1.26, "r²SCAN+rVV10": 0.63, "rev-vdW-DF2": 0.45, "r²SCAN+rVV10 with spin–orbit coupling": 0.61, "r²SCAN+rVV10 in the large cell": 0.63}, "below_the_conduction_band_eV": {"HSE06": 1.45, "screened hybrid": 1.92, "r²SCAN+rVV10": 1.44, "rev-vdW-DF2": 1.02, "r²SCAN+rVV10 with spin–orbit coupling": 1.44, "r²SCAN+rVV10 in the large cell": 1.44}}], "agreement_of_the_methods": "HSE06, r²SCAN+rVV10 and rev-vdW-DF2 disagree on the sign of the formation energy from the elements, and span 0.81 eV, or 193% of the largest. HSE06, screened hybrid, r²SCAN+rVV10 and rev-vdW-DF2 agree on its charge at mid-gap. From the vacuum, the 4 functionals' (+2/+1) levels span 0.12 eV, or 5% of HSE06's gap. From the vacuum, the 4 functionals' (+1/0) levels span 0.09 eV, or 4% of HSE06's gap. From the vacuum, the 3 functionals' (0/-1) levels span 0.08 eV, or 4% of HSE06's gap. From the vacuum, the 3 functionals' (-1/-2) levels span 0.08 eV, or 4% of HSE06's gap. From the vacuum, the 4 functionals' (+2/0) levels span 0.09 eV, or 4% of HSE06's gap.", "states": [{"charge": 2, "method": "HSE06", "net_spin_μB": 0, "structure": "One Cl lies 0.35 Å inwards and 0.05 Å sideways from a site of Se, with 3 In at 2.65, 2.75 and 2.79 Å. One Cl lies 0.35 Å inwards and 0.05 Å sideways from a site of Se, with 3 In at 2.65, 2.75 and 2.79 Å. The two sites are 4.04 Å apart, in one plane of atoms. The Cl and the other Cl are 3.92 Å apart.", "Bader_charges_e": ["Cl -0.66", "Cl -0.66"], "one_electron_levels_in_the_gap_eV": {"HSE06": [], "r²SCAN+rVV10 with spin–orbit coupling": ["1.85 (×2): empty", "2.04 (×2): empty"]}, "charge_correction_eV": 2.68, "nearest_atoms": ["Cl 0.98 -1.70 2.18", "Cl -0.98 1.70 2.18", "In -1.21 -0.70 1.09", "In 3.24 -0.47 1.21", "In 1.22 3.04 1.21", "In 1.03 -4.33 1.23", "In -3.24 3.05 1.24", "Se -2.98 -1.72 2.64", "Se 1.01 5.22 2.62", "Se 5.02 -1.74 2.62", "Se 3.00 1.73 2.61", "Se 3.03 -5.22 2.63", "Se -3.00 5.23 2.63", "Se -5.01 1.76 2.63", "Se -0.98 -5.22 2.63"]}, {"charge": 1, "method": "HSE06", "net_spin_μB": 1, "structure": "One Cl lies 0.26 Å outwards and 0.62 Å sideways from a site of Se, with 2 In at 2.58 Å. From it, that site's other neighbours are 1 In at 3.52 Å. One Cl lies 0.39 Å inwards and 0.12 Å sideways from a site of Se, with 2 In at 2.60 Å. From it, that site's other neighbours are 1 In at 3.55 Å. The two sites are 4.03 Å apart, in one plane of atoms. Of the host's atoms, these have drawn together: In–In from 4.04 to 3.12 Å. The Cl and the other Cl are 3.71 Å apart.", "largest_moments_μB": ["In 0.22", "In 0.20", "In 0.10", "In 0.08", "Cl 0.06", "Se 0.06"], "Bader_charges_e": ["Cl -0.63", "Cl -0.66"], "one_electron_levels_in_the_gap_eV": {"HSE06": ["0.72: up, filled, 62% on In, 31% on Se, 7% on Cl", "1.57: down, empty, 63% on In, 31% on Se, 7% on Cl"], "r²SCAN+rVV10 with spin–orbit coupling": ["0.70: filled", "1.29: empty"]}, "charge_correction_eV": 0.67, "nearest_atoms": ["Cl 1.05 -1.50 2.85", "Cl -1.05 1.50 2.23", "In -0.86 -1.87 1.16", "In 3.05 -0.79 1.39", "In -3.20 2.66 1.33", "In 1.07 2.70 1.33", "In 0.71 -4.57 1.16", "Se 3.00 1.50 2.66", "Se 2.79 -5.49 2.53", "Se -2.99 -2.20 2.65", "Se 4.96 -2.08 2.64", "Se -5.04 1.36 2.67", "Se 0.94 4.93 2.68", "Se -3.08 4.91 2.67"], "next_states_found": [{"higher_by_eV": {"HSE06": 0.05}, "net_spin_μB": 1, "structure": "One Cl lies 0.07 Å inwards and 0.41 Å sideways from a site of Se, with 3 In at 2.63, 2.65 and 2.92 Å. One Cl lies 0.09 Å inwards and 0.40 Å sideways from a site of Se, with 3 In at 2.63, 2.65 and 2.91 Å. The two sites are 4.04 Å apart, in one plane of atoms. The Cl and the other Cl are 4.81 Å apart."}]}, {"charge": 0, "method": "HSE06", "net_spin_μB": 0, "structure": "One In lies 1.15 Å sideways from a site of In, with 1 Cl at 2.59 Å, 1 Se at 2.68 Å and 2 In at 2.83 Å. One Cl lies 0.45 Å outwards and 1.01 Å sideways from a site of Se, with 2 In at 2.55 and 2.59 Å. From it, that site's other neighbours are 1 In at 3.91 Å. One Cl lies 0.27 Å inwards and 0.27 Å sideways from a site of Se, with 2 In at 2.58 Å. The Cl and the other Cl are 3.54 Å apart.", "Bader_charges_e": ["In +0.61", "Cl -0.64", "Cl -0.65"], "one_electron_levels_in_the_gap_eV": {"HSE06": ["0.78: filled, 62% on In, 33% on Se, 5% on Cl"], "r²SCAN+rVV10 with spin–orbit coupling": ["0.75 (×2): filled"]}, "nearest_atoms": ["In -0.43 -1.52 1.39", "Cl 1.26 -0.62 3.13", "Cl -0.83 2.14 2.41", "In 3.21 -0.27 1.52", "In -2.95 3.16 1.37", "In 1.29 3.21 1.39", "In -0.79 -0.50 -1.22", "Se -2.76 -1.75 2.69", "In 0.91 -4.03 1.25", "Se 3.27 2.08 2.70", "In -2.92 -4.09 1.43", "Se 3.01 -5.01 2.59", "Se -2.87 5.43 2.69", "In -4.74 -0.51 1.45", "Se 1.17 5.47 2.70", "Se -4.80 1.85 2.70", "Se 5.17 -1.60 2.69", "Se -0.93 -5.33 2.65"]}, {"charge": -1, "method": "HSE06", "net_spin_μB": 1, "structure": "One In lies 0.29 Å outwards and 1.07 Å sideways from a site of In, with 1 Cl at 2.44 Å, 1 Se at 2.75 Å and 3 In at 2.84, 2.89 and 3.34 Å. One Cl lies 1.10 Å outwards and 1.35 Å sideways from a site of Se, with 1 In at 2.44 Å. From it, that site's other neighbours are 2 In at 3.29 and 4.26 Å. One Cl lies 0.33 Å inwards and 0.37 Å sideways from a site of Se, with 2 In at 2.53 and 2.58 Å. The Cl and the other Cl are 3.36 Å apart.", "largest_moments_μB": ["In 0.29", "In 0.15", "In 0.08", "Se 0.07", "Se 0.07"], "Bader_charges_e": ["In +0.68", "Cl -0.66", "Cl -0.65"], "one_electron_levels_in_the_gap_eV": {"HSE06": ["0.04: up, filled, 65% on Se, 34% on In", "0.12: up, filled, 65% on Se, 35% on In", "0.79: up, filled, 58% on In, 36% on Se, 6% on Cl", "1.56: up, filled, 63% on In, 32% on Se, 5% on Cl", "0.05: down, filled, 65% on Se, 34% on In", "0.15: down, filled, 65% on Se, 35% on In", "0.87: down, filled, 60% on In, 34% on Se, 6% on Cl"], "r²SCAN+rVV10 with spin–orbit coupling": ["0.05 (×2): filled", "0.14 (×2): filled", "0.78: filled", "0.85: filled", "1.49: filled", "2.00: empty"]}, "charge_correction_eV": 0.7, "nearest_atoms": ["In -0.43 -1.07 1.76", "Cl 0.48 -0.10 3.81", "Cl -1.05 2.52 2.37", "In -0.83 -0.24 -0.97", "In 2.80 -0.27 1.48", "In -3.17 3.48 1.36", "In 0.83 -3.58 1.39", "In 1.14 3.43 1.36", "Se -2.97 -1.47 2.76", "Se 3.01 2.17 2.67", "In -3.04 -3.78 1.50", "Se -3.06 5.74 2.69", "Se 1.01 5.71 2.67", "In -4.91 -0.22 1.50", "Se 2.92 -4.75 2.62", "Se -4.99 2.16 2.72", "Se 5.00 -1.34 2.65", "Se -1.05 -5.01 2.70"], "next_states_found": [{"higher_by_eV": {"HSE06": 0.28}, "net_spin_μB": 1, "structure": "One Cl lies 0.82 Å outwards and 0.84 Å sideways from a site of Se, with 1 In at 2.44 Å. From it, that site's other neighbours are 2 In at 3.33 Å. One Cl lies 0.08 Å inwards and 0.89 Å sideways from a site of Se, with 2 In at 2.59 and 2.70 Å. From it, that site's other neighbours are 1 In at 3.29 Å. The two sites are 4.04 Å apart, in one plane of atoms. Of the host's atoms, these have drawn together: In–In from 4.04 to 2.91 Å. The Cl and the other Cl are 3.58 Å apart."}]}, {"charge": -2, "method": "HSE06", "net_spin_μB": 0, "structure": "One Cl lies 0.86 Å outwards and 1.02 Å sideways from a site of Se, with 1 In at 2.45 Å. From it, that site's other neighbours are 2 In at 3.19 and 3.55 Å. One Cl lies 0.31 Å beyond the sheet's outer plane of atoms, bridging two atoms, with 2 In at 2.50 and 2.82 Å. A site of Se is empty, and around it In–In is 2.96, 4.33 and 4.69 Å, against 4.04 Å in the perfect sheet. The two sites are 4.04 Å apart, in one plane of atoms. Of the host's atoms, these have drawn together: In–In from 4.04 to 2.89 Å and In–In from 4.04 to 2.96 Å. The sheet bends by 0.2 Å across the cell. The Cl and the other Cl are 3.39 Å apart.", "Bader_charges_e": ["Cl -0.67", "Cl -0.68"], "one_electron_levels_in_the_gap_eV": {"HSE06": ["0.06 (×2): filled, 64% on Se, 36% on In", "0.21: filled, 65% on Se, 35% on In", "0.98: filled, 59% on In, 35% on Se, 6% on Cl", "1.08: filled, 60% on In, 34% on Se, 6% on Cl"], "r²SCAN+rVV10 with spin–orbit coupling": ["0.05 (×2): filled", "0.08 (×2): filled", "0.21 (×2): filled", "0.97 (×2): filled", "1.05 (×2): filled"]}, "charge_correction_eV": 2.73, "nearest_atoms": ["Cl 1.60 -1.52 3.62", "Cl -0.75 0.85 3.05", "In -0.02 3.15 1.57", "In -1.17 -1.03 1.46", "In -2.98 3.31 1.47", "In 0.33 -3.50 1.46", "In 2.65 -0.23 1.82", "Se 4.86 -1.40 2.72", "Se 2.45 2.22 2.72", "Se 2.45 -4.78 2.62", "Se -3.50 -1.59 2.67", "Se -5.19 2.10 2.59", "Se 0.51 5.58 2.72"], "next_states_found": [{"higher_by_eV": {"HSE06": 0.06}, "net_spin_μB": 0, "structure": "One In lies 0.75 Å inwards and 0.91 Å sideways from a site of Se, with 1 Cl at 2.42 Å and 3 In at 2.79, 2.85 and 2.97 Å. One Cl lies 1.55 Å beyond the sheet's outer plane of atoms, leaning from its nearest atom, with 1 In at 2.42 Å. One Cl lies 0.31 Å inwards and 0.37 Å sideways from a site of Se, with 2 In at 2.55 and 2.58 Å. A site of In is empty, and around it In–Se is 4.29 Å, against 4.68 Å in the perfect sheet. The sheet bends by 0.2 Å across the cell. The Cl and the other Cl are 3.55 Å apart."}]}], "lowest_neutral_shapes_of_the_search": [{"method": "r²SCAN+rVV10, roughly, in the small cell", "above_the_lowest_eV": 0.0, "net_spin_μB": 0, "structure": "One Cl lies 0.54 Å outwards and 0.86 Å sideways from a site of Se, with 2 In at 2.56 and 2.61 Å. From it, that site's other neighbours are 1 In at 3.71 Å. One Cl lies 0.29 Å inwards and 0.22 Å sideways from a site of Se, with 2 In at 2.58 and 2.61 Å. From it, that site's other neighbours are 1 In at 3.63 Å. The two sites are 4.01 Å apart, in one plane of atoms. Of the host's atoms, these have drawn together: In–In from 4.01 to 2.82 Å. The Cl and the other Cl are 3.68 Å apart."}, {"method": "r²SCAN+rVV10, roughly, in the small cell", "above_the_lowest_eV": 0.4, "net_spin_μB": 0, "structure": "One Cl lies 0.57 Å outwards and 0.84 Å sideways from a site of Se, with 2 In at 2.54 and 2.68 Å. From it, that site's other neighbours are 1 In at 3.35 Å. One Cl lies 0.23 Å inwards and 0.14 Å sideways from a site of Se, with 3 In at 2.62, 2.66 and 2.77 Å. The two sites are 4.01 Å apart, in one plane of atoms. Of the host's atoms, these have drawn together: In–In from 4.01 to 3.03 Å. The Cl and the other Cl are 5.01 Å apart."}, {"method": "r²SCAN+rVV10, roughly, in the small cell", "above_the_lowest_eV": 0.44, "net_spin_μB": 0, "structure": "One Cl lies 0.61 Å outwards and 1.04 Å sideways from a site of Se, with 2 In at 2.48 and 2.77 Å. From it, that site's other neighbours are 1 In at 3.59 Å. One Cl lies 0.39 Å inwards and 0.19 Å sideways from a site of Se, with 3 In at 2.65 and 2.71 (×2) Å. The two sites are 4.01 Å apart, in one plane of atoms. Of the host's atoms, these have drawn together: In–In from 4.01 to 2.94 Å. The Cl and the other Cl are 3.33 Å apart."}], "run_times": ["r²SCAN+rVV10 single point in our DFT code (36 atoms): 12 s on 4 vCPUs (AMD EPYC).", "r²SCAN+rVV10 rough relaxations of the search, up to eight in turn, in our DFT code, 16 runs (36 atoms): 102 to 1,131 s each on 4 vCPUs (AMD EPYC 9755).", "relaxations with a learned potential, and not DFT (36 atoms): 10 s on one shared H100.", "r²SCAN+rVV10 single point in our DFT code, 7 runs (144 atoms): 79 to 421 s each on 16 vCPUs (AMD EPYC, AMD EPYC 9755).", "r²SCAN+rVV10 relaxation in our DFT code, 11 runs (144 atoms): 306 to 788 s each on 16 vCPUs (AMD EPYC 9755).", "HSE06 single point in our DFT code (144 atoms): 15 s on one H200.", "HSE06 relaxation in our DFT code, 19 runs (144 atoms): 17 to 40 s each on one H100.", "HSE06 search for a lower electronic state in our DFT code, 7 runs (144 atoms): 47 to 59 s each on one H100.", "r²SCAN+rVV10 search for a lower electronic state in our DFT code, 6 runs (144 atoms): 596 to 1,358 s each on 16 vCPUs (AMD EPYC 9755, Intel Xeon Platinum 8375C).", "screened hybrid single point in our DFT code (144 atoms): 53 s on one H200.", "screened hybrid single point with a search for a lower electronic state in our DFT code, 5 runs (144 atoms): 71 to 174 s each on one H100.", "rev-vdW-DF2 single point in our DFT code (144 atoms): 48 s on 16 vCPUs (AMD EPYC).", "rev-vdW-DF2 relaxation with a search for a lower electronic state in our DFT code, 5 runs (144 atoms): 225 to 1,188 s each on 16 vCPUs (AMD EPYC 9755).", "r²SCAN+rVV10 spin–orbit single point in our DFT code (144 atoms): 18 s on one H200.", "r²SCAN+rVV10 spin–orbit single point with a search for a lower electronic state in our DFT code, 5 runs (144 atoms): 17 to 53 s each on one H100.", "r²SCAN+rVV10 single point in our DFT code (256 atoms): 119 s on 32 vCPUs (AMD EPYC).", "r²SCAN+rVV10 relaxation in our DFT code, 5 runs (256 atoms): 19 to 46 s each on one H100."]}